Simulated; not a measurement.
{"formula": "Sr2Pt3AuSn4", "space_group": "P-4m2", "property": "Mössbauer parameters", "of": {"nucleus": "119Sn"}, "method": {"name": "r²SCAN", "program": "dft", "known_error": "In our tests its isomer shifts missed 27 measured ones by 0.12 mm/s on average, and its splittings were typically a quarter off, and too large for tin(II)."}, "notes": ["The parameters are for atoms at rest. Velocities are for the γ ray of 23.87 keV. The splitting has the sign of eQVzz, for the excited level's tabulated quadrupole moment Q of −132 mb (Stone, IAEA, INDC(NDS)-0833, 2021). A site's number counts its element's sites in the structure's order.", "The isomer shift is against CaSnO₃ or SnO₂, from the density at the nucleus by a straight line that is fitted to the measured shifts of 27 sites. How well it ranks similar crystals hasn't been tested.", "Spin–orbit coupling is left out, which can move the gradients at and beside Pt, Au and Sn. In our tests it moved some heavy elements' by next to nothing, and Bi's in Bi₂Se₃ by over half."], "values": {"sites": {"Sn1": {"isomer_shift_mm_per_s": 1.69, "quadrupole_splitting_mm_per_s": 0.69, "Vzz_1e21_V_per_m2": -8.26, "asymmetry": 0, "Vzz_axis": "along c"}, "Sn2": {"isomer_shift_mm_per_s": 1.7, "quadrupole_splitting_mm_per_s": 0.73, "Vzz_1e21_V_per_m2": -8.83, "asymmetry": 0, "Vzz_axis": "along c"}, "Sn3": {"isomer_shift_mm_per_s": 1.78, "quadrupole_splitting_mm_per_s": -0.24, "Vzz_1e21_V_per_m2": 2.85, "asymmetry": 0.03, "Vzz_axis": "at right angles to c"}}, "mean_isomer_shift_mm_per_s": 1.74}, "structure": {"cell": {"a": 4.706, "c": 10.65}, "sites": [["Sr", "2g", 0, 0.5, 0.2452], ["Pt", "1a", 0, 0, 0], ["Pt", "2g", 0, 0.5, 0.6231], ["Au", "1b", 0.5, 0.5, 0], ["Sn", "1c", 0.5, 0.5, 0.5], ["Sn", "1d", 0, 0, 0.5], ["Sn", "2g", 0, 0.5, 0.8715]], "relaxed_in": "r²SCAN", "starting_structure": "a calculated one from the Alexandria database"}, "ground_state": {"method": "r²SCAN", "program": "dft", "energy_above_hull_meV_per_atom": 13, "magnetic_order": "none"}, "notes_on_the_results": {"notes": ["At Sn3, a coarser mesh of k-points changes the quadrupole splitting by 0.02 mm/s.", "By Löwdin's projections, Sn1's valence shell holds 1.37 s and 2.72 p electrons, of which the p orbital along the axis of Vzz holds 1.02 electrons, and the two across it 0.85 each on average; Sn2's valence shell holds 1.37 s and 2.72 p electrons, of which the p orbital along the axis of Vzz holds 1.02 electrons, and the two across it 0.85 each on average; Sn3's valence shell holds 1.42 s and 2.87 p electrons, of which the p orbital along the axis of Vzz holds 0.98 electrons, and the two across it 0.94 each on average. These counts move charge from anions to cations, so they compare only between sites with like neighbours, and to about 0.03 electron. In our tests an imbalance of under 0.2 electron followed the gradient poorly. In a few test crystals an s electron was worth about +3.6 mm/s of shift, and a p electron −0.4."]}, "run_times": {"this_property": ["r²SCAN single point with electric field gradients (10 atoms, 1,620 k-points): 24 s on 16 vCPUs (AMD EPYC).", "r²SCAN single point with electric field gradients (10 atoms, 768 k-points): 55 s on 4 vCPUs (AMD EPYC).", "r²SCAN single point (10 atoms, 384 k-points): 37 s on 4 vCPUs (AMD EPYC).", "Together these used 13 vCPU-minutes."]}}